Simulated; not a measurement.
{"formula": "Yb(H2PO2)3", "space_group": "C2/m", "property": "Bader charges", "method": {"name": "r²SCAN+rVV10, with Bader's analysis of the density", "program": "our DFT code", "known_error": "In our tests on over 100 crystals, our DFT code's and VASP's mean charges of an element differed by 0.01 e in the median, and by about 0.3 e at most, in perchlorates, where our DFT code's match a calculation with all the electrons."}, "notes": ["A Bader charge is not an oxidation state: in a salt it's usually smaller, and in an alloy it also counts how the atoms share the space.", "Our own script averages the atoms' charges, and gives any maximum of the density on a bond between two like atoms of a non-metal or metalloid to those atoms.", "The values leave out spin–orbit coupling.", "The remaining notes are on the crystal's structure and ground state.", "r²SCAN binds trivalent Yb too weakly, by about 0.6 eV for each Yb atom beyond its usual error, and divalent YbCl₂ by 0.4, in our tests against measurement. It also puts Yb's filled 4f levels too high, which narrows the gap of a compound of divalent Yb or closes it.", "Beside the open 4f shell of trivalent Ce, Eu or Yb, the gap in r²SCAN+rVV10 usually opens at the 4f levels, and was 4 to 8 times too narrow in our tests on five oxides.", "With spin–orbit coupling a gap in r²SCAN+rVV10 is usually too narrow, so it needn't be nearer the real one than the gap without.", "r²SCAN+rVV10 can choose the wrong magnetic order, or give one to a crystal that really has none."], "caution": "The crystal's structure or ground state is in some doubt; see the notes after the results.", "structure": {"cell": {"a": 13.628, "b": 5.692, "c": 11.807, "beta": 121.99}, "sites": [["Yb", "2a", 0, 0, 0], ["Yb", "2c", 0, 0, 0.5], ["H", "4i", 0.2021, 0, 0.3856], ["H", "4i", 0.2839, 0, 0.2639], ["H", "4i", 0.3297, 0, 0.648], ["H", "4i", 0.4771, 0, 0.2222], ["H", "8j", 0.237, 0.1954, 0.8724], ["P", "4i", 0.1672, 0, 0.8545], ["P", "4i", 0.3098, 0, 0.3963], ["P", "4i", 0.4212, 0, 0.7821], ["O", "4i", 0.0622, 0, 0.7139], ["O", "4i", 0.1434, 0, 0.9662], ["O", "8j", 0.0847, 0.2745, 0.154], ["O", "8j", 0.1281, 0.2735, 0.5369]], "relaxed_in": "r²SCAN+rVV10", "starting_structure": "a measured one from the Crystallography Open Database"}, "values": {"mean_charges_e": {"Yb": 2.3, "H": -0.56, "P": 3.44, "O": -1.54}, "mean_basin_volumes_Å3": {"Yb": 12.2, "H": 9.8, "P": 4.9, "O": 18.0}}, "ground_state": {"method": "r²SCAN+rVV10", "program": "our DFT code", "energy_above_hull_meV_per_atom": 62, "magnetic_order": "ferromagnetic", "kind_of_order_is_decided_in_this_method": false}, "notes_on_the_results": {"notes": ["The remaining notes are on the crystal's structure and ground state.", "Its volume ends 5% smaller than in the measured structure from which it began. The calculation leaves out thermal and zero-point expansion.", "The magnetic order is undecided, since the lowest states are too close to rank with confidence."]}, "run_times": {"this_property": ["Our DFT code, r²SCAN+rVV10 single point with Bader charges (32 atoms, 192 k-points, spin-polarised): 1.7 min on 16 vCPUs (AMD EPYC)."]}}